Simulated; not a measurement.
{"formula": "Tb2Ru3Ge5", "space_group": "Ibam", "property": "electric field gradients and quadrupole couplings", "method": {"name": "r²SCAN", "program": "our DFT code", "known_error": "In our tests on 74 crystals, 83 quadrupole couplings of various elements lay typically 10% from the measured ones, and within 25% four times in five, though small ones can be far off."}, "notes": ["The gradients are for atoms at rest. Vzz is the tensor's principal value of largest size. A coupling is the size of eQVzz/h, for the isotope's tabulated quadrupole moment Q (Stone, IAEA, INDC(NDS)-0833, 2021). A site's number counts its element's sites in the structure's order.", "In our tests on five metals of lanthanides with 4f in the core, each relaxed in both codes, our DFT code's and VASP's gradients at atoms other than the lanthanide and Pt differed by up to a quarter, and small ones and their asymmetries by more.", "Any hyperfine field from the 4f moments of Tb is left out.", "The remaining notes are on the crystal's structure and ground state.", "Tb is calculated as trivalent, with its 4f electrons held in the core, so their moment and levels are left out. Its PAW file is pslibrary's, regenerated with an added f projector that was set by agreement with VASP."], "caution": "Some of these results are doubtful; see the notes after them.", "values": {"sites": {"Tb": {"Vzz_1e21_V_per_m2": null}, "Ru1": {"Vzz_1e21_V_per_m2": 6.32, "asymmetry": 0.79, "isotope": "101Ru", "quadrupole_coupling_size_MHz": 70.3, "highest_NQR_line_MHz": 19.3}, "Ru2": {"Vzz_1e21_V_per_m2": -4.56, "asymmetry": 0.6, "isotope": "101Ru", "quadrupole_coupling_size_MHz": 50.8, "highest_NQR_line_MHz": 14.4}, "Ge1": {"Vzz_1e21_V_per_m2": -15.4, "asymmetry": 0.34, "Vzz_axis": "along b", "isotope": "73Ge", "quadrupole_coupling_size_MHz": 73.0, "highest_NQR_line_MHz": 12.1}, "Ge2": {"Vzz_1e21_V_per_m2": 10.9, "asymmetry": 0.71, "Vzz_axis": "at 70° to its shortest bond (to Ru)", "isotope": "73Ge", "quadrupole_coupling_size_MHz": 51.7, "highest_NQR_line_MHz": 8.25}, "Ge3": {"Vzz_1e21_V_per_m2": -14.1, "asymmetry": 0.56, "Vzz_axis": "at 17° to its shortest bond (to Ru)", "isotope": "73Ge", "quadrupole_coupling_size_MHz": 67.1, "highest_NQR_line_MHz": 10.9}}}, "structure": {"cell": {"a": 9.82, "b": 12.411, "c": 5.756}, "sites": [["Tb", "8j", 0.2312, 0.3614, 0], ["Ru", "4a", 0, 0, 0.25], ["Ru", "8j", 0.0922, 0.647, 0], ["Ge", "4b", 0.5, 0, 0.25], ["Ge", "8g", 0, 0.208, 0.25], ["Ge", "8j", 0.1739, 0.0891, 0]], "relaxed_in": "r²SCAN", "starting_structure": "a calculated one from the Open Quantum Materials Database"}, "ground_state": {"method": "r²SCAN", "program": "our DFT code", "energy_above_hull_meV_per_atom": 0, "magnetic_order_without_4f_moments": "none"}, "notes_on_the_results": {"notes": ["In 10²¹ V/m², Vzz comes out as +6.95 (asymmetry 0.31) at Tb. That isn't given as a value, since the 4f electrons are frozen as a round shell, which leaves out their own gradient.", "By Löwdin's projections, Ge1's p orbital along the axis of Vzz holds 1.08 electrons, and the two across it 0.85 each on average; Ge2's p orbital along the axis of Vzz holds 0.81 electrons, and the two across it 0.99 each on average; Ge3's p orbital along the axis of Vzz holds 1.06 electrons, and the two across it 0.88 each on average. These counts move charge from anions to cations, so they compare only between sites with like neighbours, and to about 0.03 electron. In our tests such counts followed large changes of a gradient, but not always those of about 10%.", "At Ru1 and Ru2, a coarser mesh of k-points may change the gradient by up to a quarter, or by 0.04 × 10²¹ V/m² where it is small.", "The remaining notes are on the crystal's structure and ground state.", "Learned potentials relaxed some other structures of this formula and put them higher, and DFT didn't calculate them, so one may still be lower."]}, "run_times": {"this_property": ["Our DFT code, r²SCAN single point with electric field gradients, 2 runs (20 atoms): 21 s (288 k-points) and 33 s (576 k-points) on 16 vCPUs (AMD EPYC).", "Our DFT code, r²SCAN single point (20 atoms, 288 k-points): 30 s on 16 vCPUs (AMD EPYC).", "Together these used 22 vCPU-minutes."]}}